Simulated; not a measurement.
{"formula": "C12H6CdF2N2O4", "space_group": "C2/c", "property": "spin–orbit splittings at the band edges", "method": {"name": "r²SCAN with spin–orbit coupling", "program": "dft", "known_error": "In our tests on 11 semiconductors with no atom heavier than tellurium, r²SCAN's split-off energies were typically 5% under the measured ones (in Carrier and Wei, arXiv:cond-mat/0403409), while its gaps are usually too narrow, and its spin splittings have had only one test against measurement (Sakano et al., arXiv:1205.3005)."}, "notes": ["The bands, and so the gap, were made self-consistent with spin–orbit coupling, with no atom moved.", "The crystal has an inversion, which with time reversal keeps every level twofold, so no band's spins are split.", "Coordinates of k are in the reciprocal axes of the conventional cell.", "The remaining notes are on the crystal's structure and ground state.", "The gap in r²SCAN+rVV10 is typically 20 to 30% too narrow, by our tests."], "caution": "The crystal's structure or ground state is in some doubt; see the notes after the results.", "values": {"r²SCAN_gap_without_the_coupling_eV": 3.46, "r²SCAN_gap_with_the_coupling_eV": 3.46, "valence_top_at": "near k = (1.04, 0, −0.38)", "conduction_bottom_at": "zone-boundary point k = (1, 0, 0)", "valence_spin_splitting_meV": 0, "valence_spin_splitting_coefficient_α_eV_Å": 0, "conduction_spin_splitting_meV": 0, "conduction_spin_splitting_coefficient_α_eV_Å": 0}, "structure": {"cell": {"a": 15.436, "b": 8.764, "c": 8.989, "beta": 114.13}, "sites": [["Cd", "4e", 0, 0.118, 0.25], ["C", "8f", 0.0718, 0.3129, 0.0118], ["C", "8f", 0.1343, 0.3864, 0.9611], ["C", "8f", 0.1412, 0.1213, 0.6558], ["C", "8f", 0.1915, 0.2829, 0.2677], ["C", "8f", 0.2278, 0.4103, 0.0649], ["C", "8f", 0.2428, 0.1427, 0.7759], ["O", "8f", 0.0831, 0.0817, 0.713], ["O", "8f", 0.1228, 0.1486, 0.508], ["N", "8f", 0.1009, 0.2614, 0.1644], ["H", "8f", -0.0008, 0.292, 0.9282], ["H", "8f", 0.2109, 0.2384, 0.3889], ["H", "8f", 0.2226, 0.0333, 0.9744], ["F", "8f", 0.1028, 0.4316, 0.8051]], "relaxed_in": "r²SCAN+rVV10", "starting_structure": "a measured one from the Crystallography Open Database"}, "ground_state": {"method": "r²SCAN+rVV10", "program": "dft", "energy_above_hull_meV_per_atom": 282, "magnetic_order": "none"}, "notes_on_the_results": {"notes": ["Without the coupling, neither edge is a threefold level that lies clear of the other bands, so no split-off energy is given.", "The remaining notes are on the crystal's structure and ground state.", "Its volume ends 6% smaller and its cell's b ends 7% shorter than in the measured structure from which it began."]}, "run_times": {"this_property": ["r²SCAN single point, 2 runs (54 atoms): 10 s (3×3×3 k-mesh) and 18 s (72 k-points) on 16 vCPUs (AMD EPYC).", "r²SCAN single point with band energies, 4 runs (54 atoms, 3×3×3 k-mesh): from 9 s (bands at 15 k-points) to 22 s (bands at 60 k-points) on 16 vCPUs (AMD EPYC), summing to 67 s.", "r²SCAN+SOC single point with band energies (54 atoms, 3×3×3 k-mesh, with a search for the band edges over many further k-points): 29 s on 16 vCPUs (AMD EPYC).", "Together these used 33 vCPU-minutes."]}}